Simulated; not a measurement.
{"step": "CHCC* → CH* + C2*", "face": "ScSi(010)", "about": "Part of a network of reactions for the thermal atomic layer deposition of ScSi on itself. The slab was cut from the crystal at rev-vdW-DF2's lattice (a = 3.975, b = 9.870, c = 3.658 Å), and is 7.6 Å thick, with its lowest 50% of atoms held and Sc and Si outermost. In rev-vdW-DF2 it had the lowest surface energy of 26 endings of 9 low-index faces that aren't polar, each in its smallest cell, at chemical potentials midway between those of the film's equilibria with its two neighbouring solids. In rev-vdW-DF2's tests of this slab with Cl, CO and an adatom, a finer k-mesh than the energies' moved an energy of adsorption by up to 0.01 eV (0.6%), a wider cell (where the site was the same) by 0.007 eV (0.3%), and more held layers by 0.02 eV (1.1%), where the percentages are of those energies' mean size. Its low work function can bring the program's warning of density in the vacuum, but 7.5 Å more vacuum moved the energies of HN(CH₃)₂, CH₃ and Br by at most 0.001 eV (0.1% of their binding).", "method": "Plane-wave PAW DFT in our DFT code. rev-vdW-DF2 made the structures and vibrations, from starts that learned potentials proposed, and r²SCAN+rVV10, optB88-vdW and RPBE are single points on those structures. optB88-vdW is close kin to rev-vdW-DF2, so their agreement shows little, and RPBE has no dispersion, so it binds large fragments too weakly. A star marks what is adsorbed. Each fragment is alone in its cell on a clean face, where a film that grows is crowded and rough. Energies are electronic, with no zero-point energy unless they say so. The slab is Sc32Si32, with its lowest 32 atoms held, in a cell of 1.16 nm² by 22.5 Å, with a dipole correction. Its k-mesh is 2×2 shifted for structures and 3×3 for energies, which are extrapolated from a Gaussian smearing of 0.2 eV. Each energy had a search for lower electronic states. rev-vdW-DF2's also tested for a magnet, and the other methods have spin only where it found one. Wavenumbers are with the slab held still, so by the reduced mass the stretch of a bond to one of its atoms is too low, by up to about half where that atom is much the lighter. Reactants and products are each at their lowest found, and apart, from runs that aren't among those timed here. Atoms count as bonded within 1.22 times the sum of their covalent radii plus 0.1 Å, and hollows of different stacking aren't told apart.", "search": "The learned potential PET-MAD began 18 scans and 40 guesses with the bonds half made, and refined the lowest, which it also tried at 24 other places. Another learned potential climbed from 32 copies of the lowest tops. DFT tried 2 of the lowest paths, and a lower one may exist. Moves between sites and conformers are taken to be faster than the step. One calculator jumped between all these structures, which is the likely cause of any warning on its trajectory's energy.", "known_errors": ["Against 15 barriers of small molecules on Ru, Rh, Ir and NiAl, derived from measurements (three are those of functionals that match molecular beams, one of them RPBE), the mean absolute error was 0.41 eV (46% of the mean size) in rev-vdW-DF2, 0.50 (55%) in r²SCAN+rVV10, 0.35 (39%) in optB88-vdW and 0.16 (18%) in RPBE. On average rev-vdW-DF2 put the 7 from the gas 0.56 eV (77%) too low, the 5 splittings on the surface 0.29 eV (31%) too low and the 3 recombinations 0.28 eV (22%) too high. In rev-vdW-DF2, 29 differences between them of over 0.2 eV (0.87 on average) were 58% off, and 86% had the right sign. So rev-vdW-DF2 missed our pass mark (0.2 eV and 25%, with differences under 50% off and 85% right in sign). RPBE met it. Trends between faces are barely tested. No measured case had a halogen, a precursor or a large ligand, or was on Mo or a silicide.", "A random 162 steps were searched again on PET-MAD alone, about three times as hard and from another seed. In rev-vdW-DF2 its top was over 0.1 eV lower (about 14% of a typical barrier) in 24, and that much higher in 11. Only 10 of the lower ones were converged saddles that lead to the products, and those were at most 0.5 eV lower.", "As a test of the program alone, VASP made r²SCAN+rVV10 single points on the same structures for 1099 steps of smaller fragments without spin. Its barriers differed from our DFT code's by a mean 0.004 eV (0.6% of their mean size), and by at most 0.03."], "outcome": "The top is a saddle that was converged on DFT's forces, with a negative curvature along its mode. DFT relaxations from its two sides gave the structures before and after it. Those could stop at 0.05 eV/Å, so either may be a shelf and no true minimum.", "top_above_the_reactants_eV": {"rev-vdW-DF2": 1.37, "r²SCAN+rVV10": 1.41, "optB88-vdW": 1.41, "RPBE": 1.49, "range": "0.12 eV, 8% of their mean size (0.04 eV without RPBE)"}, "reaction_energy_eV": {"rev-vdW-DF2": 0.28, "r²SCAN+rVV10": 0.22, "optB88-vdW": 0.27, "RPBE": 0.32, "range": "0.10 eV, 37% of their mean size (0.06 eV without RPBE)", "signs": "agree"}, "rates": {"about": "By transition-state theory, at kT/h over the highest in free energy of the top and the two sides, with no tunnelling, diffusion or count of equivalent paths. Where two fragments meet, a constant is per site, and is to be multiplied by both coverages. The adsorbate's atoms vibrate harmonically on a rigid slab, with imaginary modes and those under 50 cm⁻¹ raised to that, which understates the entropy of what is loosely bound.", "°C": [200, 300, 400], "forward": {"rev-vdW-DF2_zero_point_change_to_the_top_eV": -0.07, "rev-vdW-DF2_prefactor_over_the_top_at_300_°C_per_s": "2.7e+12", "log10_rate_constant_per_s": {"rev-vdW-DF2": [-1.5, 1.0, 2.7], "r²SCAN+rVV10": [-1.9, 0.6, 2.4], "optB88-vdW": [-1.9, 0.6, 2.4], "RPBE": [-2.7, -0.1, 1.8], "range": [1.2, 1.1, 0.9], "range_without_RPBE": [0.4, 0.4, 0.3]}}, "backward": {"rev-vdW-DF2_zero_point_change_to_the_top_eV": -0.01, "rev-vdW-DF2_prefactor_over_the_top_at_300_°C_per_s": "4.4e+12", "log10_rate_constant_per_s": {"rev-vdW-DF2": [1.1, 3.1, 4.6], "r²SCAN+rVV10": [0.0, 2.2, 3.8], "optB88-vdW": [0.6, 2.7, 4.2], "RPBE": [0.3, 2.4, 4.0], "range": [1.1, 0.9, 0.8], "range_without_RPBE": [1.1, 0.9, 0.8]}}}, "in_rev-vdW-DF2": {"apart": {"CHCC*": "C to 2 Sc and 1 Si; C to 2 Sc (×2)", "CH*": "C to 2 Sc and 1 Si", "C2*": "C to 2 Sc and 1 Si (×2)"}, "along_the_path": {"before": {"eV_against_the_top_on_the_structures_mesh": -1.05, "parting_C2–C3_Å": 1.3, "bonded": "C to 3 Sc and 1 Si; C to 2 Sc (×2)"}, "top": {"eV_against_the_top_on_the_structures_mesh": 0.0, "parting_C2–C3_Å": 2.1, "bonded": "C to 2 Sc and 1 Si (×3)"}, "after": {"eV_against_the_top_on_the_structures_mesh": -0.93, "parting_C2–C3_Å": 3.66, "bonded": "C to 2 Sc and 1 Si (×3)"}}, "at_the_top": {"bonds_to_the_slab_Å": {"C1–Si(s)": [2.0], "C1–Sc(s)": [2.19, 2.52], "C2–Si(s)": [2.02], "C2–Sc(s)": [2.19, 2.63], "C3–Si(s)": [1.91], "C3–Sc(s)": [2.23, 2.35]}, "own_bonds_Å": {"C1–C2": 1.35, "C3–H4": 1.1}, "bader_charge_e": -3.2, "bader_charges_e": {"C1": -1.06, "C2": -0.86, "C3": -1.3, "H4": 0.02}, "work_function_eV": {"clean": 2.93, "with_it": 3.28}, "d_band_centre_of_the_bonded_atoms_when_clean_eV": 1.37, "largest_move_of_a_slab_atom_Å": 0.4, "wavenumbers_cm-1": "316i 192 278 362 406 435 473 491 541 757 1341 3002", "structure_Å": "C1 0.00 0.00 1.07; C2 0.12 -1.34 1.07; C3 -1.58 -2.57 1.13; H4 -1.67 -2.97 2.15; Si(s) 0.27 -0.64 -0.81; Sc(s) -2.25 -0.68 0.16; Sc(s) 0.01 1.96 0.08; Sc(s) 0.41 -3.27 0.07; Si(s) -2.26 -3.37 -0.47"}}, "run_times": ["a search for a fragment's poses with the learned potential PET-MAD (68 atoms): 624 s on 16 vCPUs (Intel Xeon).", "a search for a step's saddles with the learned potential PET-MAD (68 atoms): 351 s on 16 vCPUs (Intel Xeon).", "rev-vdW-DF2 search for a saddle and its ends in our DFT code, with the learned potential PET-MAD choosing the steps (68 atoms): 684 s on 16 vCPUs (AMD EPYC).", "rev-vdW-DF2 relaxation of a slab in our DFT code (64 atoms): 66 s on 16 vCPUs (Intel Xeon).", "rev-vdW-DF2 single point on a slab in our DFT code, with a search for lower electronic states, 3 runs (64 to 68 atoms): 38 to 313 s each on 16 vCPUs (AMD EPYC, Intel Xeon).", "r²SCAN+rVV10 single point on a slab in our DFT code, with a search for lower electronic states, 2 runs (64 to 68 atoms): 126 to 267 s each on 16 vCPUs (AMD EPYC, Intel Xeon).", "optB88-vdW single point on a slab in our DFT code, with a search for lower electronic states, 2 runs (64 to 68 atoms): 39 to 47 s each on 16 vCPUs (AMD EPYC).", "RPBE single point on a slab in our DFT code, with a search for lower electronic states, 2 runs (64 to 68 atoms): 28 to 60 s each on 16 vCPUs (AMD EPYC, Intel Xeon).", "searches for saddles and their ends with a learned potential, and not DFT (68 atoms): 20 s on one shared H100.", "rev-vdW-DF2 force constants of an adsorbate by finite differences in our DFT code (68 atoms): 805 s on 16 vCPUs (Intel Xeon)."]}